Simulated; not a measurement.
{"formula": "ScNiSb", "space_group": "F-43m", "property": "point defect", "of": {"defect": "Sc vacancy"}, "method": {"name": "HSE06 supercell at one k-point, with the atoms held where r²SCAN left them after a search in PBEsol, and corrected for its size", "program": "VASP 6.6.1, with our DFT code for the band gap and the permittivities, and pydefect 0.10.1 for the correction", "known_error": "This sort of defect wasn't checked systematically, but donors' levels deeper than 0.1 eV were 0.3 eV from measured ones on average, and anion vacancies' 0.5 eV."}, "notes": ["Each charge's spin was chosen at a k-point that splits degenerate levels, and in PBEsol unless another came close there, so a higher one may be the true one."], "caution": "Some of these results are doubtful; see the notes after them.", "structure": {"cell": {"a": 6.077}, "sites": [["Sc", "4a", 0, 0, 0], ["Ni", "4c", 0.25, 0.25, 0.25], ["Sb", "4b", 0.5, 0.5, 0.5]], "relaxed_in": "r²SCAN", "starting_structure": "a calculated one from the Materials Project"}, "values": {"host_band_gap_eV": 0.39}, "ground_state": {"method": "r²SCAN", "program": "our DFT code", "energy_above_hull_meV_per_atom": 0, "magnetic_order": "none"}, "notes_on_the_results": {"notes": ["Charges from +3 to −3 were calculated, in a supercell of 48 atoms whose images lie 10.5 Å apart. There, at one mean-value k-point, away from Γ, VASP relaxed 17 defect structures with PBEsol, and then, with r²SCAN, the best at each charge that the defect held. A relaxation stops, often at its first step in the second functional, once it is predicted to gain under 4 meV more in the first or 8 meV in the second, and that gain is counted. One that runs out of steps may have up to 50 meV left. The size correction (after Kumagai and Oba) uses a static permittivity of 21.", "VASP then ran HSE06 on six of the defect's structures and on the perfect cell, with the atoms held. Those are the states that were stable in r²SCAN or might become so, and the hybrid hasn't tested any other charge. The valence-band top is the perfect cell's highest level, moved by r²SCAN's step from its k-point to the true top, and the gap of 0.4 eV is HSE06's by our DFT code. These values leave out spin–orbit coupling, which narrows the ground state's gap by 0.03 eV.", "A carrier that is widely spread in r²SCAN isn't shown to be localised in the hybrid. In so small a cell its exchange with itself and the size correction then make its level too deep, so that isn't settled. In our tests such acceptors came out 0.15 to 0.35 eV deeper than measured.", "As the Fermi level rises through the gap, the defect's charge seems to go from 0 to −2, then −3. (0/−2) isn't settled, and came out 0.18 eV above the valence-band top and 0.21 eV below the conduction-band bottom. It takes more than one electron at once, but there the charge −1 lies 0.05 eV higher, so near that a negative U isn't shown. (−2/−3) isn't settled, and came out 0.26 eV above the valence-band top and 0.14 eV below the conduction-band bottom. No positive state was found to be stable in the gap.", "Counting from the valence-band top, the study from r²SCAN's energies, in the same gap, has (0/−1) not settled; (−1/−2) at 0.02 eV; (−2/−3) at 0.15 eV.", "At a charge of 0, with three unpaired electrons and 78% of the atoms' spin on three Ni, its 4 nearest Ni (at first 2.63 Å away) move about 0.05 Å inwards, and its 6 nearest Sb (at first 3.04 Å away) move about 0.05 Å inwards. At a charge of −2, with one unpaired electron, its 4 nearest Ni (at first 2.63 Å away) move about 0.05 Å outwards, and its 6 nearest Sb (at first 3.04 Å away) move about 0.05 Å inwards. At a charge of −3, its 4 nearest Ni (at first 2.63 Å away) move about 0.1 Å outwards, and its 6 nearest Sb (at first 3.04 Å away) move about 0.1 Å inwards.", "In HSE06 some of the charge is in a band at a charge of +1, so that state is left out.", "This method has missed carriers that trap themselves on low-spin Co in its oxides, so it may miss one on Ni here, and a level near a band edge may in truth be deeper. That near the conduction-band bottom, and at so high a charge, (0/−2) and (−2/−3) may not lie in the gap at all, given the error of the correction for the cell's size.", "The remaining notes are on the crystal's structure and ground state.", "Without spin–orbit coupling, a narrow gap in r²SCAN of a compound of Sb, Te, Hg or Tl can be too wide as well as too narrow."]}, "run_times": {"this_property": ["Our DFT code, r²SCAN single point (3 atoms, 6×6×6 k-mesh): 3 s on 4 vCPUs (Intel Xeon Platinum 8488C).", "Our DFT code, HSE06 single point with band energies (3 atoms, 7×7×7 k-mesh, bands at 2 k-points): 16 s on 16 vCPUs (AMD EPYC).", "Our DFT code, r²SCAN single point with band energies (3 atoms, 7×7×7 k-mesh, bands at 4 k-points): 9 s on 4 vCPUs (AMD EPYC).", "Our DFT code, r²SCAN DFPT Γ-point phonons, permittivity and Born charges with their ground state (3 atoms, 7×7×7 k-mesh, further k-points of its own for the field's response): 14 s on 4 vCPUs (AMD EPYC).", "pydefect, finite-size charge corrections, 25 runs: 2 to 3 s each on 4 vCPUs, summing to 52 s.", "Its runs, timed or not, include those on the perfect crystal, and the semilocal search for the defect's structures."]}}